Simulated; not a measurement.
{"formula": "TiC", "space_group": "Fm-3m", "property": "the elastic constants, and the bulk, shear and Young's moduli", "method": {"name": "small strains, starting from the crystal as relaxed in rVV10", "program": "VASP 6.6.1", "run_in": "rVV10", "as_run": ["VASP strained the relaxed crystal, in rVV10."], "in_general": "The cell is strained slightly along each independent direction, its atoms are relaxed, and the elastic constants are read from the stresses, in the ground state's own method and magnetic order. The moduli are Hill's means for a dense polycrystal at 0 K. They say how a perfect crystal gives at first, and nothing of when it yields or breaks. Our DFT code, VASP or ABINIT gives the forces and stresses, and our own scripts fit the constants to them. Outside our DFT code they also relax the atoms, and they correct VASP's stress for its cutoff."}, "notes": ["VASP strained the relaxed crystal, in rVV10."], "structure": {"cell": {"a": 4.356}, "sites": [["Ti", "4a", 0, 0, 0], ["C", "4b", 0.5, 0.5, 0.5]], "relaxed_in": "rVV10", "starting_structure": "a measured one from the Crystallography Open Database"}, "values": {"bulk_modulus_in_GPa": 244, "shear_modulus_in_GPa": 175, "Young's_modulus_in_GPa": 424}, "notes_on_the_results": {"notes": ["Elastic constants in GPa (atoms relaxed under strains of about 2%): C₁₁ = 495, C₁₂ = 119, C₄₄ = 166.", "A polycrystal, by Hill's mean: bulk modulus 244 GPa, shear modulus 175 GPa, Young's modulus 424 GPa, Poisson's ratio 0.21."]}, "run_times": {"this_calculation": ["The learned potential PET-OMat, finite-difference Hessian to precondition DFT's relaxation, 2 runs (2 atoms): 1 s each on 4 vCPUs (AMD EPYC).", "VASP, rVV10 relaxation in a fixed cell for the elastic constants, 2 runs (2 atoms, 26×26×26 k-mesh, 1 step): 98 s to 1.9 min each on 16 vCPUs (AMD EPYC).", "Together these used 57 vCPU-minutes."]}}